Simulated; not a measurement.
{"formula": "Mn2InO5", "space_group": "Cmcm", "property": "band gap", "method": {"name": "HSE06, without phonons or spin–orbit coupling", "program": "dft", "known_error": "In our tests HSE06 left no gap in two magnets that are measured to have one of about 1 eV or more."}, "notes": ["The calculation keeps the crystal's symmetry, so it could miss a gap that needs orbitals or charges to order, or atoms to pair.", "The remaining notes are on the crystal's structure and ground state.", "r²SCAN+U can choose the wrong magnetic order, or give one to a crystal that really has none."], "caution": "The crystal's structure or ground state is in some doubt; see the notes after the results.", "values": {"band_gap_eV": 0.0, "sizes_of_the_largest_moments_within_atomic_spheres_μB": {"Mn": 3.06}}, "structure": {"cell": {"a": 3.967, "b": 9.699, "c": 9.967}, "sites": [["Mn", "8f", 0, 0.1374, 0.0552], ["In", "4c", 0, 0.7948, 0.25], ["O", "4c", 0, 0.211, 0.25], ["O", "8f", 0, 0.0474, 0.6092], ["O", "8f", 0, 0.3136, 0.551]], "relaxed_in": "r²SCAN+U (U = 1.7 eV on Mn)", "starting_structure": "a calculated one from the Alexandria database"}, "ground_state": {"method": "r²SCAN+U", "program": "dft", "energy_above_hull_meV_per_atom": 100, "band_gap_eV": 0.0, "magnetic_order": "antiferromagnetic"}, "notes_on_the_results": {"notes": ["The remaining notes are on the crystal's structure and ground state.", "Another structure of this formula, one from the Materials Project in space group Pbam, lies 94 meV per atom below the crystal.", "The crystal comes out as a metal with its U, which suits insulators: a U favours moments, and an order of charges or orbitals that would open a gap can be missed."]}, "run_times": {"this_property": ["HSE06 single point with band energies, 2 runs (32 atoms, 63 k-points, bands at 8 k-points, spin-polarised): 81 to 87 s each on 32 vCPUs (AMD EPYC).", "PBEsol+U single point, 2 runs (32 atoms, 8 k-points, spin-polarised): 13 to 15 s each on 4 vCPUs (AMD EPYC).", "PBEsol+U search for the lowest filling of the orbitals (32 atoms, 8 k-points, spin-polarised, light settings): 26 s on 4 vCPUs (AMD EPYC).", "Together these used 93 vCPU-minutes."]}}